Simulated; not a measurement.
{"material": "amorphous SiO₂/largely crystalline HfO₂ with an oxide layer of 75% Al and 25% Gd", "family": "dipole layers between amorphous silica and largely crystalline hafnia", "design": {"dopant": "Al", "codopant": "Gd", "share": 25}, "added_cations_1e14_per_cm2": {"Al": 5.44, "Gd": 1.81}, "method": "Learned potentials made this structure. NEP89 quenched the two films, and PET-MAD relaxed them, and then, with every mass set to 25 u, melted the middle of the stack at 5000 K, held it at 3200 K for 4.5 ps, cooled it to 1400 K in 9 ps and then to 100 K, and relaxed it. r²SCAN in VASP at 420 eV (PAW, Γ point, dipole correction) then relaxed it for up to 12 steps, towards 0.12 eV/Å. Atoms tagged 0 stayed where the potentials put them, and those tagged 2 moved as one body. A threshold shift is the vacuum step of a blank, which is the same stack with a layer of HfO₂, less this stack's. The learned potential is poor for open 4f shells, so it melted Y in place of Gd, and only the DFT relaxation tells the two apart. There Gd is trivalent, with its 4f electrons held in the core, so their levels are left out of the gap. Our DFT code has no PAW file of Eu, Gd or Yb with 4f in the core, so VASP calculated these cells. The undoped ones are our DFT code's.", "check_against_measurements": "This method missed its check: for six elements, differences between mean shifts were 0.32 V off, where 0.25 was allowed and predicting no change gives 0.44. That supports a large change's direction, and not its size. The other quantities are unchecked. Measured with Al alone, in other stacks: +40 mV for each 10¹⁴/cm² (Suarez-Segovia et al., IEEE Electron Device Letters), and +0.12 V for 0.56 nm of its oxide (Zheng et al., IEEE Transactions on Electron Devices, 2022). Measured with Gd alone, in other stacks: about −0.35 V from a cap of unknown dose, though +0.11 V without the gate's silicon overlayer (Caraveo-Frescas et al., Applied Physics Letters, 2012).", "limits": "There is no silicon channel, gate metal or fixed charge, and the layer was put at the interface by hand. The potentials have no explicit long-range electrostatics. PET-MAD's energies favour large dipoles more than r²SCAN's do, so it probably exaggerates differences between layers. The slab's free faces can set its gap. The melt's height is fixed by an assumed volume for each oxide, which the added thickness mostly repeats.", "note": "This is one small glass. Its step scatters from glass to glass by 0.6 to 1.2 V, depending on the layer, so only the mean of many is a prediction. A state's shares are of its weight inside VASP's PAW spheres, and another division would give other shares.", "zero_of_the_shifts": "The blank only adds HfO₂ to HfO₂, which should shift nothing, yet its vacuum step lies 0.26 ± 0.05 V from that of the stack with no layer, for an unknown cause. So the zero of these shifts is unsure by about that much, and those from the blank were mostly more negative than the measured ones. This layer's mean shift is negative from the blank and positive from the stack with no layer, so the calculation doesn't show which way it moves a threshold.", "threshold_shift_of_all_cells_V": {"mean": -0.094, "standard_error": 0.076, "cells": 127, "mean_from_the_stack_with_no_layer": 0.171}, "r2SCAN": {"vacuum_step_hafnia_less_silica_eV": -1.366, "slab_gap_eV": 4.446, "highest_filled_state_shares": {"O": 0.97, "Si": 0.0, "Hf": 0.02, "Al": 0.0, "Gd": 0.01}, "lowest_empty_state_shares": {"O": 0.15, "Si": 0.0, "Hf": 0.85, "Al": 0.0, "Gd": 0.0}, "threshold_shift_V": 0.592, "largest_force_left_eV_per_angstrom": 1.291, "dopants": {"Al": {"effective_coordination_number": 3.77, "oxygen_bond_angstrom": 1.762, "share_of_its_oxygens_on_Si": 0.48, "share_of_its_oxygens_on_Hf": 0.57}, "Gd": {"effective_coordination_number": 5.03, "oxygen_bond_angstrom": 2.293, "share_of_its_oxygens_on_Si": 0.27, "share_of_its_oxygens_on_Hf": 0.73}}, "Si_O_Si_bridges": 42, "oxygens_on_one_Si": 12, "O_O_bonds": 0}, "structure_from_the_learned_potentials": {"cell_angstrom": [10.5, 10.5, 29.0], "elements": "O O O O O O Si O O O O Si O Si O O O O O O Si Si O O O Si O O Si Si O O Si O O O Si Si O O O Si O Si O Si O O O O O Si Si Si O O Si Si O Si O Si O Si O O O Si O O O Si O O O Hf O O O Hf Hf Hf O O O Hf Hf O O O O O O O O O O O Hf O O Hf O Hf O Hf O O Hf Hf O O Hf O O Hf Hf Hf O O O O O Hf Hf Hf O O O O O O Hf O O O Hf Hf O O Hf Hf O O Al O O Al O Gd O Al O O Al Al O O O Gd O O Al O", "tags": "10001101011011010100010001101011110100110100101110011000110110110010001012112222121121221212222111111221211221212112211222212111121221121112221211111111111111111111", "positions_angstrom": [[9.755, 3.673, 11.605], [0.661, 9.747, 8.416], [6.392, 0.08, 6.151], [7.056, 6.276, 8.04], [9.416, 1.094, 11.86], [6.589, 4.441, 9.937], [3.548, 4.322, 8.662], [9.566, 9.252, 12.574], [1.014, 5.761, 5.793], [10.05, 7.763, 10.579], [10.417, 2.843, 14.826], [2.032, 4.522, 6.092], [2.479, 8.17, 9.789], [6.204, 8.909, 10.098], [0.21, 8.219, 6.298], [8.662, 2.101, 9.684], [8.786, 9.761, 7.14], [3.561, 5.583, 9.702], [6.623, 9.384, 8.565], [3.448, 2.837, 9.31], [7.683, 5.137, 8.971], [0.389, 1.23, 14.765], [4.848, 4.446, 7.693], [6.923, 8.059, 6.215], [3.56, 4.6, 5.44], [10.229, 6.365, 9.772], [6.671, 5.2, 12.547], [0.083, 6.417, 8.204], [1.814, 9.664, 9.584], [8.781, 2.547, 8.165], [5.083, 7.733, 9.982], [1.861, 3.324, 11.672], [4.791, 0.036, 12.401], [3.651, 1.051, 11.906], [0.452, 0.403, 6.037], [0.875, 0.587, 13.389], [10.4, 6.648, 6.594], [6.131, 1.59, 6.718], [0.82, 5.47, 10.542], [7.504, 8.338, 10.936], [1.228, 3.154, 5.643], [0.699, 4.4, 11.756], [7.602, 1.926, 7.277], [0.953, 1.858, 6.604], [0.719, 5.163, 13.204], [5.069, 4.354, 6.086], [8.749, 5.763, 9.997], [5.629, 10.094, 11.04], [7.33, 2.769, 11.832], [2.431, 1.623, 7.213], [10.278, 2.245, 7.658], [0.054, 10.486, 12.13], [8.795, 2.423, 11.26], [3.51, 1.493, 8.405], [5.62, 2.829, 5.766], [5.017, 1.381, 7.871], [3.024, 7.992, 13.187], [6.328, 4.023, 11.509], [8.871, 6.285, 6.108], [3.628, 7.098, 10.363], [4.07, 9.224, 13.07], [7.275, 6.494, 6.449], [3.477, 6.948, 11.979], [8.895, 8.061, 11.693], [2.263, 4.556, 7.704], [8.531, 4.134, 8.033], [1.05, 10.236, 10.893], [10.399, 9.663, 6.97], [6.222, 5.468, 5.694], [3.064, 0.186, 9.214], [8.779, 6.971, 12.958], [7.186, 9.444, 7.03], [0.834, 9.094, 19.034], [4.109, 10.27, 23.548], [5.83, 3.982, 17.509], [9.505, 7.834, 19.393], [9.346, 2.624, 21.546], [7.605, 7.83, 23.502], [7.611, 10.273, 23.551], [5.856, 3.871, 23.13], [5.9, 2.887, 19.37], [7.608, 1.213, 22.026], [6.027, 6.52, 17.86], [7.7, 1.418, 19.852], [4.107, 2.577, 23.498], [0.472, 10.33, 17.446], [4.112, 6.458, 22.025], [9.358, 0.094, 21.737], [7.492, 2.599, 15.702], [4.106, 5.021, 23.556], [2.264, 0.805, 18.22], [2.352, 2.617, 21.545], [0.612, 5.017, 23.56], [9.353, 7.871, 21.545], [5.86, 0.094, 21.733], [9.423, 1.464, 17.785], [4.101, 3.838, 19.582], [2.611, 3.403, 14.829], [2.3, 2.532, 19.392], [7.643, 7.129, 19.949], [4.189, 1.245, 16.223], [5.861, 9.123, 23.123], [5.854, 2.621, 21.542], [7.478, 5.126, 17.352], [7.606, 5.022, 23.56], [9.395, 2.792, 19.406], [7.717, 5.718, 15.405], [0.602, 2.575, 23.501], [9.355, 3.872, 23.135], [5.768, 7.759, 19.442], [5.86, 5.342, 21.741], [4.015, 9.175, 19.808], [7.608, 6.461, 22.03], [4.058, 6.59, 19.802], [2.222, 6.603, 17.638], [2.362, 9.12, 23.123], [0.612, 6.455, 22.028], [7.596, 0.221, 18.012], [9.383, 3.924, 17.267], [2.368, 7.866, 21.538], [7.601, 2.579, 23.503], [4.115, 7.828, 23.496], [9.36, 5.345, 21.748], [2.476, 7.976, 19.376], [4.108, 1.208, 22.023], [0.439, 5.348, 17.818], [0.656, 6.648, 19.815], [6.177, 9.476, 18.62], [0.52, 1.53, 19.963], [0.617, 7.826, 23.495], [5.733, 0.706, 13.53], [2.36, 5.339, 21.738], [9.359, 9.124, 23.128], [0.833, 8.703, 16.137], [9.266, 6.428, 17.943], [0.61, 10.266, 23.554], [6.038, 1.28, 15.403], [4.246, 0.079, 18.29], [4.125, 1.391, 19.88], [2.356, 0.091, 21.734], [0.607, 1.207, 22.028], [2.358, 3.871, 23.131], [0.619, 3.96, 19.286], [5.861, 7.87, 21.538], [2.43, 7.913, 16.339], [9.085, 9.367, 18.146], [1.469, 8.312, 12.957], [1.122, 4.237, 14.677], [5.896, 1.425, 17.995], [0.236, 7.336, 14.33], [2.964, 7.391, 14.743], [7.647, 5.864, 13.727], [7.676, 4.012, 19.289], [1.519, 1.068, 15.912], [3.424, 2.682, 11.548], [9.145, 2.442, 16.19], [9.629, 0.61, 15.54], [0.647, 5.547, 15.762], [4.805, 3.639, 11.669], [4.084, 5.181, 17.955], [6.963, 10.31, 16.173], [2.496, 3.47, 17.514], [2.797, 2.307, 16.165], [3.341, 8.875, 17.448]]}, "structure_after_r2SCAN": {"cell_angstrom": [10.5, 10.5, 29.0], "elements": "O O O O O O Si O O O O Si O Si O O O O O O Si Si O O O Si O O Si Si O O Si O O O Si Si O O O Si O Si O Si O O O O O Si Si Si O O Si Si O Si O Si O Si O O O Si O O O Si O O O Hf O O O Hf Hf Hf O O O Hf Hf O O O O O O O O O O O Hf O O Hf O Hf O Hf O O Hf Hf O O Hf O O Hf Hf Hf O O O O O Hf Hf Hf O O O O O O Hf O O O Hf Hf O O Hf Hf O O Al O O Al O Gd O Al O O Al Al O O O Gd O O Al O", "tags": "10001101011011010100010001101011110100110100101110011000110110110010001012112222121121221212222111111221211221212112211222212111121221121112221211111111111111111111", "positions_angstrom": [[9.728, 3.715, 11.596], [0.661, 9.747, 8.416], [6.392, 0.08, 6.151], [7.056, 6.276, 8.04], [9.54, 1.173, 11.905], [6.602, 4.454, 9.985], [3.548, 4.322, 8.662], [9.696, 9.304, 12.522], [1.014, 5.761, 5.793], [10.142, 7.754, 10.549], [10.992, 2.686, 14.7], [2.032, 4.522, 6.092], [2.557, 8.152, 9.703], [6.261, 8.901, 10.084], [0.21, 8.219, 6.298], [8.689, 2.089, 9.689], [8.786, 9.761, 7.14], [3.59, 5.602, 9.651], [6.623, 9.384, 8.565], [3.448, 2.837, 9.31], [7.683, 5.137, 8.971], [0.89, 1.048, 14.61], [4.848, 4.446, 7.693], [6.923, 8.059, 6.215], [3.56, 4.6, 5.44], [10.248, 6.348, 9.76], [6.874, 5.144, 12.607], [0.083, 6.417, 8.204], [1.862, 9.629, 9.519], [8.781, 2.547, 8.165], [5.189, 7.685, 9.977], [1.884, 3.309, 11.797], [4.924, 0.009, 12.367], [3.825, 1.179, 12.222], [0.452, 0.403, 6.037], [1.212, 0.537, 13.155], [10.4, 6.648, 6.594], [6.131, 1.59, 6.718], [0.833, 5.4, 10.481], [7.603, 8.431, 10.928], [1.228, 3.154, 5.643], [0.703, 4.372, 11.716], [7.602, 1.926, 7.277], [0.953, 1.858, 6.604], [0.762, 5.126, 13.167], [5.069, 4.354, 6.086], [8.75, 5.793, 9.985], [5.596, 10.12, 10.912], [7.323, 2.711, 11.816], [2.431, 1.623, 7.213], [10.278, 2.245, 7.658], [0.152, 10.521, 12.047], [8.808, 2.427, 11.258], [3.51, 1.493, 8.405], [5.62, 2.829, 5.766], [5.017, 1.381, 7.871], [3.248, 7.869, 13.164], [6.351, 4.02, 11.558], [8.871, 6.285, 6.108], [3.701, 7.092, 10.283], [4.154, 9.194, 12.937], [7.275, 6.494, 6.449], [3.536, 6.894, 11.88], [9.009, 8.115, 11.661], [2.263, 4.556, 7.704], [8.531, 4.134, 8.033], [1.093, 10.153, 10.826], [10.399, 9.663, 6.97], [6.222, 5.468, 5.694], [3.064, 0.186, 9.214], [8.947, 7.005, 12.885], [7.186, 9.444, 7.03], [1.546, 8.96, 18.866], [4.845, 10.08, 23.172], [6.678, 3.914, 17.256], [10.258, 7.705, 19.065], [10.082, 2.434, 21.171], [8.342, 7.64, 23.127], [8.348, 10.083, 23.175], [6.593, 3.681, 22.755], [6.639, 2.725, 19.016], [8.344, 1.023, 21.65], [6.691, 6.501, 17.472], [8.384, 1.288, 19.489], [4.843, 2.388, 23.122], [1.168, 10.246, 17.312], [4.848, 6.268, 21.649], [10.095, -0.096, 21.361], [8.138, 2.411, 15.362], [4.842, 4.831, 23.18], [3.009, 0.697, 17.92], [3.088, 2.427, 21.17], [1.348, 4.827, 23.185], [10.09, 7.681, 21.169], [6.597, -0.095, 21.358], [10.083, 1.383, 17.521], [4.774, 3.65, 19.123], [3.101, 3.143, 14.232], [3.019, 2.408, 19.023], [8.376, 6.898, 19.522], [4.816, 1.244, 15.928], [6.597, 8.933, 22.747], [6.59, 2.431, 21.167], [8.241, 5.15, 17.261], [8.343, 4.832, 23.184], [10.087, 2.666, 19.104], [8.517, 5.587, 15.252], [1.338, 2.385, 23.125], [10.092, 3.682, 22.759], [6.493, 7.664, 19.102], [6.596, 5.152, 21.365], [4.774, 9.025, 19.473], [8.345, 6.271, 21.655], [4.81, 6.444, 19.44], [2.929, 6.482, 17.39], [3.098, 8.93, 22.748], [1.348, 6.265, 21.652], [8.306, 0.087, 17.598], [10.035, 3.828, 17.094], [3.104, 7.677, 21.163], [8.337, 2.389, 23.128], [4.852, 7.638, 23.12], [10.096, 5.155, 21.373], [3.222, 7.839, 19.057], [4.844, 1.019, 21.647], [1.223, 5.181, 17.592], [1.37, 6.462, 19.475], [6.92, 9.385, 18.323], [1.219, 1.317, 19.562], [1.353, 7.636, 23.119], [6.118, 0.468, 13.385], [3.096, 5.149, 21.362], [10.096, 8.934, 22.753], [1.429, 8.576, 16.09], [10.09, 6.384, 17.544], [1.346, 10.076, 23.178], [6.66, 1.14, 15.122], [4.98, -0.058, 17.962], [4.896, 1.234, 19.528], [3.093, -0.099, 21.359], [1.344, 1.017, 21.652], [3.094, 3.681, 22.755], [1.365, 3.775, 19.041], [6.597, 7.68, 21.163], [3.032, 7.801, 16.093], [9.803, 9.277, 17.915], [1.647, 8.088, 13.27], [1.585, 4.104, 14.378], [6.624, 1.311, 17.59], [0.277, 7.113, 14.512], [3.698, 7.211, 14.616], [8.012, 5.754, 13.636], [8.397, 3.914, 19.102], [2.13, 0.908, 15.642], [3.472, 2.815, 12.334], [9.735, 2.39, 15.986], [10.18, 0.402, 15.412], [1.384, 5.358, 15.589], [4.821, 3.76, 11.894], [4.845, 5.077, 17.533], [7.536, 10.101, 15.846], [3.054, 3.4, 17.06], [3.372, 2.181, 15.761], [3.981, 8.786, 17.17]]}, "run_times": ["melt and quench of 2 cells with the learned potential PET-MAD, 64 runs (164 atoms): 2,095 to 5,584 s each on 4 vCPUs (AMD EPYC, Intel Xeon).", "r²SCAN relaxation in VASP, 128 runs (164 atoms): 663 to 18,390 s each on 16 vCPUs (AMD EPYC, Intel Xeon).", "HSE06 single point in VASP, 4 runs (164 atoms): 1,049 to 1,639 s each on 16 vCPUs (AMD EPYC, Intel Xeon)."]}